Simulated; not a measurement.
{"material": "amorphous B₅₅Mg₂₉Ca₁₆ oxide", "family": "silicate glasses and oxynitrides", "design": {"base": "B", "second": "Mg", "second_percent": 29, "third": "Ca", "third_percent": 16, "fourth": null, "fourth_percent": 0, "nitrogen": 0}, "nominal_atomic_percent": {"B": 24.18, "Ca": 7.03, "Mg": 12.75, "O": 56.04}, "method": "One cell of this glass, which learned potentials quenched from the melt and DFT then relaxed. One cell's values scatter about the glass's. Springs kept the hot anions from pairing. So fast a quench leaves more disorder than a real glass has, and the composition may really crystallise or unmix. VASP then calculated the cells in r²SCAN+rVV10 at one k-point, without spin. A cell counts as relaxed if no force is over 0.15 eV/Å. A learned potential proposes how the ions follow a strain or a field, and directions in which it slides are pinned. That can leave one cell's modulus a fifth too high. The moduli are Voigt's averages, an upper bound. Neighbours are counted within 1.32 times the cation's usual distance to its three nearest anions, and their means are over the cations. The mean bond length averages each kind of bond's median. The formation energy is from the elements' crystals and molecules, whose runs had their own cutoff and k-meshes, with no correction. The electrons' responses are plain r²SCAN's. The spectrum is of independent electrons on a finer mesh, with the empty bands raised by HSE06's shift. Tauc's line is fitted where α is 30,000 to 200,000 per cm, and no gap is given where it ends well below the cells' lowest transitions. The index is at 633 nm, from ε∞ in a finite field, with that spectrum's dispersion.", "check_against_measurements": {"summary": "Against measurements on dense films and bulk glasses of oxides and oxynitrides, this method's mean error, and its root-mean-square error in a change, were: density 1% low and 5% (45 cases); Young's modulus 18% low and 21% (29 cases); index 1% high and 3% (34 cases); dielectric constant κ 3% low and 37% (76 cases); Tauc gap 13% low and 23% (31 cases, and 1 with no value). Over amorphous materials of all sorts, they were 1% high and 2% for 50 bond lengths, and 1% high and 13% for 53 coordination numbers. No formation energy or thermal conductivity was compared.", "properties": {"density": {"bar": "met", "least_change_taken_as_resolved": "12%"}, "Young's modulus": {"bar": "missed, with an error in a change of 21% (23% among films), against a bar of 11% and 64% for predicting no change", "least_change_taken_as_resolved": "26%"}, "refractive index": {"bar": "missed, with an error in a change of 4.1% among films, against a bar of 3.5% and 19% for predicting no change", "least_change_taken_as_resolved": "7%"}, "dielectric constant κ": {"bar": "missed, with an error in a change of 37% (45% among films), against a bar of 15% and 90% for predicting no change", "least_change_taken_as_resolved": "57%"}, "Tauc gap": {"bar": "missed, with an error in a change of 23%, against a bar of 9% and 39% for predicting no change", "least_change_taken_as_resolved": "26%"}, "mean bond length": {"bar": "missed, with an error in a change of 2.7% among films, against a bar of 2% and 22% for predicting no change", "least_change_taken_as_resolved": "4%"}, "mean coordination number": {"bar": "missed, with an error in a change of 13% (15% among films), against a bar of 10% and 69% for predicting no change", "least_change_taken_as_resolved": "17%"}}}, "atoms_in_the_cell": {"B": 24, "Ca": 7, "Mg": 13, "O": 56}, "density_g_per_cm3": 2.694, "youngs_modulus_gpa": 71.434, "mean_coordination": 4.341, "mean_bond_length_angstrom": 1.889, "formation_energy_ev_per_atom": -2.823, "static_dielectric_constant": 8.874, "refractive_index": 1.627, "tauc_gap_ev": 6.623, "bulk_modulus_gpa": 68.567, "shear_modulus_gpa": 26.929, "electronic_dielectric_constant": 2.61, "hse06_gap_between_levels_at_gamma_ev": 6.118, "failures": [], "structure_from_the_learned_potential": {"cubic_cell_side_angstrom": 10.306, "positions_angstrom": {"B": [[1.029, 10.09, 5.013], [2.618, 4.419, 4.846], [0.67, 8.128, 7.778], [1.853, 1.361, 1.772], [5.191, 5.321, 2.049], [6.917, 6.185, 5.651], [8.429, 0.929, 6.762], [9.05, 9.547, 5.012], [10.072, 4.541, 6.861], [4.272, 10.205, 8.865], [6.546, 1.517, 2.644], [5.692, 3.316, 9.001], [6.554, 9.37, 9.711], [8.496, 9.981, 0.597], [2.494, 7.353, 1.478], [0.112, 6.451, 1.362], [7.984, 5.625, 7.941], [9.689, 3.992, 4.309], [0.183, 1.986, 0.236], [8.816, 8.577, 8.964], [5.755, 4.557, 4.284], [5.711, 10.256, 4.215], [4.369, 5.221, 8.457], [2.286, 3.933, 7.541]], "Ca": [[1.809, 4.463, 2.186], [1.465, 9.489, 0.034], [0.3, 6.9, 4.217], [3.76, 1.955, 6.038], [8.413, 4.621, 0.836], [6.078, 8.676, 6.722], [7.492, 8.032, 2.663]], "Mg": [[4.155, 2.833, 2.622], [8.536, 2.698, 8.413], [4.406, 9.548, 1.588], [7.188, 2.628, 5.108], [3.018, 1.969, 9.709], [9.21, 1.374, 2.969], [6.193, 6.805, 9.971], [4.552, 7.516, 4.048], [1.164, 1.016, 7.641], [1.571, 6.037, 9.236], [2.853, 9.305, 6.37], [6.41, 1.832, 0.357], [2.828, 6.403, 6.337]], "O": [[4.028, 7.812, 5.933], [1.062, 1.339, 9.715], [2.39, 7.422, 0.126], [6.727, 4.843, 5.239], [7.405, 0.217, 10.203], [8.999, 2.835, 4.415], [2.985, 4.88, 8.505], [3.61, 0.238, 7.735], [9.37, 9.236, 10.062], [1.262, 6.931, 2.11], [9.198, 6.809, 1.755], [5.489, 3.238, 4.167], [5.059, 0.191, 5.345], [5.341, 1.308, 2.007], [9.468, 2.742, 10.176], [3.545, 7.733, 2.23], [8.243, 10.014, 6.06], [7.778, 5.849, 9.222], [10.036, 0.178, 4.553], [5.261, 4.222, 8.048], [8.692, 10.042, 1.893], [10.091, 4.727, 5.502], [2.232, 0.131, 2.062], [9.551, 1.241, 7.447], [2.76, 3.335, 4.054], [9.627, 7.922, 8.097], [2.934, 4.333, 6.233], [7.404, 1.827, 6.839], [4.861, 2.44, 9.597], [2.319, 5.687, 4.453], [0.389, 5.488, 0.423], [2.45, 2.594, 7.833], [5.504, 9.214, 3.359], [8.897, 8.367, 4.453], [0.858, 4.354, 7.636], [1.821, 0.693, 5.673], [6.517, 7.212, 4.919], [2.667, 2.402, 1.39], [6.988, 3.263, 9.44], [1.27, 9.32, 7.91], [4.748, 6.449, 8.733], [0.439, 1.759, 1.655], [5.182, 5.539, 3.513], [1.36, 6.995, 7.47], [1.387, 8.789, 5.01], [6.267, 5.845, 1.421], [8.849, 4.542, 7.547], [5.597, 9.832, 8.73], [4.194, 4.56, 1.599], [10.062, 4.578, 3.165], [6.797, 0.886, 3.866], [3.675, 10.28, 10.094], [7.465, 8.538, 8.825], [7.492, 2.29, 2.067], [7.43, 6.39, 6.915], [6.07, 8.622, 0.508]]}}, "structure_relaxed_by_dft": {"cubic_cell_side_angstrom": 10.259, "positions_angstrom": {"B": [[1.017, 10.054, 4.976], [2.592, 4.386, 4.809], [0.671, 8.079, 7.715], [1.85, 1.335, 1.788], [5.153, 5.302, 2.038], [6.896, 6.159, 5.626], [8.375, 0.908, 6.759], [8.99, 9.496, 4.992], [10.031, 4.529, 6.837], [4.249, 10.159, 8.823], [6.526, 1.525, 2.645], [5.679, 3.313, 8.947], [6.533, 9.349, 9.661], [8.47, 9.948, 0.591], [2.498, 7.304, 1.454], [0.106, 6.428, 1.334], [7.951, 5.61, 7.925], [9.633, 3.986, 4.295], [0.182, 1.968, 0.256], [8.783, 8.523, 8.92], [5.712, 4.53, 4.278], [5.695, 10.211, 4.206], [4.374, 5.22, 8.399], [2.288, 3.917, 7.516]], "Ca": [[1.786, 4.435, 2.164], [1.471, 9.426, 0.018], [0.291, 6.881, 4.171], [3.754, 1.949, 6.019], [8.369, 4.59, 0.851], [6.051, 8.606, 6.711], [7.445, 7.984, 2.633]], "Mg": [[4.12, 2.803, 2.622], [8.5, 2.678, 8.394], [4.395, 9.521, 1.59], [7.139, 2.62, 5.118], [3.008, 1.962, 9.674], [9.163, 1.381, 2.974], [6.174, 6.796, 9.935], [4.524, 7.487, 4.019], [1.163, 1.013, 7.609], [1.55, 5.998, 9.173], [2.848, 9.267, 6.324], [6.378, 1.843, 0.362], [2.816, 6.37, 6.271]], "O": [[4.012, 7.774, 5.896], [1.063, 1.32, 9.684], [2.386, 7.373, 0.098], [6.701, 4.81, 5.221], [7.392, 0.247, 10.136], [8.945, 2.826, 4.421], [2.991, 4.868, 8.466], [3.578, 0.238, 7.698], [9.34, 9.182, 10.019], [1.261, 6.895, 2.086], [9.148, 6.792, 1.729], [5.434, 3.208, 4.17], [5.035, 0.194, 5.332], [5.318, 1.3, 2.006], [9.422, 2.726, 10.146], [3.553, 7.681, 2.204], [8.187, 9.948, 6.05], [7.756, 5.844, 9.205], [9.968, 0.186, 4.535], [5.259, 4.214, 7.979], [8.65, 10.014, 1.89], [10.056, 4.719, 5.478], [2.235, 0.104, 2.077], [9.504, 1.218, 7.437], [2.709, 3.294, 4.024], [9.585, 7.866, 8.047], [2.929, 4.31, 6.194], [7.346, 1.812, 6.844], [4.843, 2.43, 9.53], [2.308, 5.656, 4.404], [0.382, 5.452, 0.404], [2.448, 2.577, 7.805], [5.481, 9.175, 3.345], [8.845, 8.322, 4.418], [0.86, 4.332, 7.618], [1.813, 0.702, 5.637], [6.489, 7.18, 4.885], [2.657, 2.379, 1.383], [6.967, 3.279, 9.418], [1.267, 9.272, 7.863], [4.76, 6.451, 8.663], [0.438, 1.741, 1.675], [5.144, 5.512, 3.507], [1.357, 6.945, 7.398], [1.372, 8.748, 4.981], [6.238, 5.826, 1.422], [8.808, 4.521, 7.523], [5.575, 9.799, 8.683], [4.158, 4.533, 1.592], [9.984, 4.57, 3.137], [6.788, 0.887, 3.862], [3.66, 10.236, 10.059], [7.431, 8.498, 8.784], [7.456, 2.32, 2.065], [7.403, 6.372, 6.891], [6.058, 8.61, 0.522]]}}, "run_times": ["melt and quench on the learned potential PET-MAD-S 1.6 (with VASP's single points, to correct its pressure), 6 runs (98 to 100 atoms): 5,791 to 6,666 s each on 4 vCPUs (AMD EPYC).", "r²SCAN+rVV10 relaxation in VASP, 6 runs (98 to 100 atoms): 277 to 809 s each on 16 vCPUs (AMD EPYC).", "r²SCAN response to a field in VASP, 4 runs (98 to 100 atoms): 579 to 1,231 s each on 16 vCPUs (AMD EPYC, Intel Xeon).", "r²SCAN+rVV10 force constants in VASP, 4 runs (98 to 100 atoms): 622 to 729 s each on 16 vCPUs (AMD EPYC).", "r²SCAN+rVV10 elastic constants in VASP, 6 runs (98 to 100 atoms): 655 to 1,081 s each on 16 vCPUs (AMD EPYC).", "HSE06 levels in VASP, 4 runs (98 to 100 atoms): 110 to 197 s each on 16 vCPUs (AMD EPYC, Intel Xeon).", "r²SCAN optical spectrum in VASP, 4 runs (98 to 100 atoms): 312 to 647 s each on 16 vCPUs (AMD EPYC, Intel Xeon)."]}